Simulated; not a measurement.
{"formula": "CuAl", "space_group": "Pm-3m", "property": "orbital make-up of the electronic states", "method": {"name": "r²SCAN, with Löwdin's projections of the states", "program": "our DFT code", "known_error": "In our tests on 61 crystals, our DFT code and VASP agreed within 0.05 eV on a centre and 1 point on a share nine times in ten, but another choice of orbitals often changes a share by 10 to 60% of itself, and typically moves a centre by 0.1 eV, or by 0.3 for an early metal's d and 0.7 for a metal's p."}, "notes": ["Our DFT code projects the states on free atoms' orbitals, made orthogonal by Löwdin's method, and our own script averages over energy, so counts and shares are approximate.", "A shell's centre is the mean energy of the middle 80% of its filled states, over all its element's atoms, and its marks are the means around their 10% and 90% points. Its count includes its share of the bonds, so a formally empty shell has one too.", "Energies are from the Fermi level, and states are counted down to −12 eV, or −17 for Al 3p. A shell may have gaps between its marks, so its centre is a mean and needn't be a level. Weight in a distant band can pull a mark far out, and the centre too.", "Densities of states are of both spins, and are converged to about 5%, except beside narrow peaks and in dips. Those at the Fermi level are averaged over about 0.1 eV, so beside a steep edge they take in its tail."], "caution": "Some of these results are doubtful; see the notes after them.", "structure": {"cell": {"a": 2.956}, "sites": [["Cu", "1a", 0, 0, 0], ["Al", "1b", 0.5, 0.5, 0.5]], "relaxed_in": "r²SCAN", "starting_structure": "a calculated one from the Materials Project"}, "values": {"filled_shells": {"Cu 3d": {"electrons_per_atom": 9.7, "centre_eV": -4.7, "lower_mark_eV": -5.9, "upper_mark_eV": -3.6}, "Al 3p": {"electrons_per_atom": 2.5, "centre_eV": -5.05, "lower_mark_eV": -9.2, "upper_mark_eV": -1.4}}, "states_at_the_fermi_level_per_eV_per_atom": 0.26, "mean_states_per_eV_per_atom_in_ranges_from_the_fermi_level": {"−1.5 to 0 eV": 0.2, "−0.3 to 0 eV": 0.23, "0 to 0.3 eV": 0.3, "0 to 1.5 eV": 0.37}, "shares_at_the_fermi_level_percent": {"Al 3p": 23, "Cu 3d": 13, "the rest": 64}, "states_at_the_fermi_level_per_eV_per_atom_of_its_element": {"Cu 3d": 0.067, "Al 3p": 0.12}}, "ground_state": {"method": "r²SCAN", "program": "our DFT code", "energy_above_hull_meV_per_atom": 69, "magnetic_order": "none"}, "notes_on_the_results": {"notes": ["Within 1.5 eV of the Fermi level the density of states, per eV and atom and averaged over about 0.1 eV, is highest (0.46) at +0.55 eV. Within 1.5 eV of the Fermi level it is lowest (0.17) at −0.90 eV.", "The rest of the states lies in shells that aren't named, such as most elements' outer s, or in no orbital, as between the atoms. At the Fermi level it is so large that the named shells are a poor description. Most metals' empty p shells aren't projected on, so their neighbours' counts and shares take in part of that weight.", "The remaining notes are on the crystal's structure and ground state.", "The crystal lies 69 meV per atom above another structure of this formula, a measured one (COD 9017528) in space group C2/m."]}, "run_times": {"this_property": ["Our DFT code, r²SCAN single point with density of states (2 atoms, 12×12×12 k-mesh, 22×22×22 k-mesh for the density of states): 4 s on 4 vCPUs (AMD EPYC)."]}}